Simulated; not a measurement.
{"formula": "YMnInBr6", "space_group": "P-31c", "property": "magnetic ordering temperature, exchange couplings and magnons", "method": {"name": "r²SCAN+U+rVV10 (U = 1.7 eV on Mn) fit to collinear orders' energies, with a classical Monte Carlo", "program": "The DFT code and UppASD 6.0.2", "known_error": "On oxides and fluorides with a U it was mostly too low, and came within a quarter of the measured ordering temperature for 7 of 9 in our first test but only 1 of 11 in a second, where it gave 0.1 to 2 times the measured one, and it was far too high for a ferromagnetic iodide."}, "notes": ["These values belong to the calculated collinear order, which may well not be the real one, and another order would have others.", "The couplings are from the energies of collinear orders, with the relaxed crystal held. 9 runs were made, in cells of up to 36 atoms. The k-meshes have 8 to 32 points.", "The Curie–Weiss temperature is much rougher than an ordering temperature, and can have the wrong sign where couplings compete.", "With the same couplings, quantum spins S would have mean-field and Curie–Weiss temperatures (S + 1)/S times as large as these classical ones.", "With a U the couplings and magnons may still be too strong. Classical spins order too low, which can hide that in the temperature.", "The remaining notes are on the crystal's structure and ground state.", "In our tests on five chlorides and bromides, the gap in r²SCAN with a U was up to 1.5 eV too narrow.", "r²SCAN+U+rVV10 can choose the wrong magnetic order, or give one to a crystal that really has none."], "caution": "Some of these results are doubtful; see the notes after them.", "values": {"neel_temperature_K": null}, "structure": {"cell": {"a": 7.09, "c": 13.833}, "sites": [["Y", "2c", "1/3", "2/3", 0.25], ["Mn", "2d", "2/3", "1/3", 0.25], ["In", "2b", 0, 0, 0], ["Br", "12i", 0.0103, 0.3768, 0.635]], "relaxed_in": "r²SCAN+U+rVV10 (U = 1.7 eV on Mn)", "starting_structure": "a calculated one from the Alexandria database"}, "ground_state": {"method": "r²SCAN+U+rVV10", "program": "dft", "energy_above_hull_meV_per_atom": 34, "magnetic_order": "antiferromagnetic", "kind_of_order_is_decided_in_this_method": false}, "notes_on_the_results": {"notes": ["The fit is too poor for any of the figures below to be given as a value. Such a misfit comes from couplings of more than two spins, from orbitals that are filled differently in different orders, or from longer couplings than could be fitted.", "They are fitted to E = −Σ J e·e over pairs of unit vectors, so a positive J favours parallel spins. There are 2 couplings, out to 8.0 Å, which take in those of longer bonds. Of the couplings, 1 is too small to tell from none, and taken as none. The fit misses the energies by 0.17 meV per spin, where those energies span 0.48 meV per spin. The spins are Mn 5.0 μB, by the orders' net moments.", "The chief couplings in meV, each with the first atom's number of such neighbours and how their spins lie: Mn–Mn −0.07 (6 at 8.04 Å, opposed).", "All of one atom's couplings add up to: Mn +0.41 meV. In such a sum each counts as positive where it favours this order. In the model, parallel spins lie 0.41 meV per spin above this order, with the structure held.", "In the model this order is stable against every small turn, so no spiral, canting or other order lies lower.", "In a classical Monte Carlo (UppASD) it orders at 1.1 K, against 1.6 K in mean field. The Curie–Weiss temperature is −1.6 K for these classical spins.", "Magnons, by UppASD's linear spin-wave theory without anisotropy: their band is 0.16 meV wide, and long waves travel at 0.17 km/s in the fastest direction and 0.07 in the slowest.", "The remaining notes are on the crystal's structure and ground state.", "The magnetic order is undecided, since the lowest states are too close to rank with confidence. The spins lie 7.1 Å or more apart and hardly couple, so they would be paramagnetic at all but the lowest temperatures.", "The gap depends on the order: in r²SCAN+U+rVV10 and on the same k-points, another state, with a net moment of 5.0 μB per formula unit, has a gap that is 0.15 eV narrower."]}, "run_times": {"this_property": ["r²SCAN+U+rVV10 single point, 9 runs (spin-polarised): from 8 s (18 atoms, 32 k-points) to 31 s (36 atoms, 12 k-points) on 16 vCPUs, summing to 2.7 min.", "UppASD, classical Heisenberg Monte Carlo temperature scan with the model's ground state and spin waves (2 spins and 6 couplings per cell, supercells of some thousands of spins): 18 s on 16 vCPUs (Intel Xeon).", "Together these used 49 vCPU-minutes."]}}